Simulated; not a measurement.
{"formula": "BaPdSn2Si", "space_group": "I4mm", "property": "plasma frequency and Fermi velocity", "method": {"name": "r²SCAN", "program": "The DFT code and BoltzTraP2 26.3.1", "known_error": "In our tests on 28 metals, its plasma frequencies missed the measured ones by 13% in the median and were mostly too high, most of all in the magnets Fe and FeSn, at 1.7 and 2.6 times the measured."}, "notes": ["BoltzTraP2 interpolated the bands from 399 irreducible k-points. The sums over the Fermi surface are at 300 K, without spin–orbit coupling. The plasma frequency is Drude's, unscreened. All electrons are taken to have one mean free path λ, which isn't calculated. Correlations that make electrons heavier are left out."], "values": {"plasma_frequency_eV": 4.3, "rms_fermi_velocity_1e5_m_per_s": 7.58, "resistivity_times_mean_free_path_1e-16_ohm_m2": 21.1, "lowest_plasma_frequency_eV": 3.89, "highest_plasma_frequency_eV": 4.49, "resistivity_times_mean_free_path_along_best_axis_1e-16_ohm_m2": 20.1, "resistivity_times_mean_free_path_along_worst_axis_1e-16_ohm_m2": 23.4}, "structure": {"cell": {"a": 4.753, "c": 10.87}, "sites": [["Ba", "2a", 0, 0, 0], ["Pd", "2a", 0, 0, 0.368], ["Sn", "4b", 0, 0.5, 0.2441], ["Si", "2a", 0, 0, 0.5899]], "relaxed_in": "r²SCAN", "starting_structure": "a calculated one from the Open Quantum Materials Database"}, "ground_state": {"method": "r²SCAN", "program": "dft", "energy_above_hull_meV_per_atom": 45, "magnetic_order": "none"}, "notes_on_the_results": {"notes": ["The plasma frequency is 4.49 eV in the ab plane and 3.89 along c, with a root mean square of 4.30. On their own k-mesh, these sums have 0.30 states per eV and atom at the Fermi level.", "The resistivity times λ is 20.1 × 10⁻¹⁶ Ω m² in the ab plane and 23.4 along c, with a harmonic mean of 21.1."]}, "run_times": {"this_property": ["r²SCAN single point with band energies, 4 runs (5 atoms, 400 k-points): from 15 s (bands at 66 k-points) to 31 s (bands at 320 k-points) on 4 vCPUs (AMD EPYC), summing to 98 s.", "r²SCAN single point with band energies (5 atoms, 400 k-points, bands at 399 k-points): 12 s on 16 vCPUs (AMD EPYC).", "BoltzTraP2, band interpolation and Boltzmann transport, 3 runs (5 atoms, 4 bands): from 10 s (66 irreducible k-points) to 12 s (399 irreducible k-points) on 4 vCPUs (AMD EPYC), summing to 33 s.", "Together these used 12 vCPU-minutes."]}}